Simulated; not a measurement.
{"formula": "CsGeBr3", "space_group": "Pm-3m", "property": "Bader charges", "method": {"name": "r²SCAN+rVV10, with Bader's analysis of the density", "program": "our DFT code", "known_error": "In our tests on over 100 crystals, our DFT code's and VASP's mean charges of an element differed by 0.01 e in the median, and by about 0.3 e at most, in perchlorates, where our DFT code's match a calculation with all the electrons."}, "notes": ["A Bader charge is not an oxidation state: in a salt it's usually smaller, and in an alloy it also counts how the atoms share the space.", "Our own script averages the atoms' charges, and gives any maximum of the density on a bond between two like atoms of a non-metal or metalloid to those atoms.", "The remaining notes are on the crystal's structure and ground state.", "A real form can lie above another if it is made at high pressure or temperature. DFT can also misrank two forms, as r²SCAN puts rutile above anatase, and hcp Co above bcc."], "caution": "The crystal's structure or ground state is in some doubt; see the notes after the results.", "structure": {"cell": {"a": 5.493}, "sites": [["Cs", "1a", 0, 0, 0], ["Ge", "1b", 0.5, 0.5, 0.5], ["Br", "3c", 0, 0.5, 0.5]], "relaxed_in": "r²SCAN+rVV10", "starting_structure": "a calculated one from the Materials Project"}, "values": {"mean_charges_e": {"Cs": 0.86, "Ge": 0.99, "Br": -0.62}, "mean_basin_volumes_Å3": {"Cs": 38.9, "Ge": 16.8, "Br": 36.7}}, "ground_state": {"method": "r²SCAN+rVV10", "program": "our DFT code", "energy_above_hull_meV_per_atom": 8, "magnetic_order": "none"}, "notes_on_the_results": {"notes": ["The remaining notes are on the crystal's structure and ground state.", "The crystal lies 8 meV per atom above another structure of this formula, one from the Materials Project in space group R3m.", "At its size, the gap in r²SCAN+rVV10 is typically 20 to 40% too narrow, by our tests, and can be under half the real one."]}, "run_times": {"this_property": ["Our DFT code, r²SCAN+rVV10 single point with Bader charges (5 atoms, 256 k-points): 8 s on 4 vCPUs (AMD EPYC)."]}}